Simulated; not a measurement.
{"formula": "Cd2SnGeP4", "space_group": "I-4", "property": "surface energy and band edges", "of": {"face": "(1 0 1)", "terminations": ["P, with Sn at 0.51 Å beneath it as cut", "Cd, with P at 0.76 Å and Cd at 1.30 Å beneath it as cut"]}, "method": {"name": "r²SCAN on a slab", "program": "dft"}, "notes": ["The cut breaks 8.1 Cd–P (2.56 to 2.59 Å) and 2.7 Sn–P (2.52 Å) bonds per nm², for the two new faces together.", "The slab's two sides differ, so its energy and stress are their means, and any pair of numbers is in the order of the terminations.", "The slab is bare and stoichiometric. A learned potential (PET-OMat) chose its cut.", "The values leave out spin–orbit coupling."], "caution": "Some of these results are doubtful; see the notes after them.", "values": {"mean_surface_energy_J_per_m2": null, "ionisation_energy_eV": null, "electron_affinity_eV": null}, "structure": {"cell": {"a": 5.845, "c": 11.227}, "sites": [["Cd", "2a", 0, 0, 0], ["Cd", "2c", 0, 0.5, 0.25], ["Sn", "2b", 0, 0, 0.5], ["Ge", "2d", 0, 0.5, 0.75], ["P", "8g", 0.2293, 0.2649, 0.6309]], "relaxed_in": "r²SCAN", "starting_structure": "a calculated one from the Open Quantum Materials Database", "slab": {"atoms": 32, "thickness_A": 20.7, "surface_cell": {"a": 5.84, "b": 6.97, "gamma": 114.8}}}, "ground_state": {"method": "r²SCAN", "program": "dft", "energy_above_hull_meV_per_atom": 4, "magnetic_order": "none"}, "notes_on_the_results": {"notes": ["As cut, the slab has an electric field inside, from a polar cut or from charge that passes between its sides, and it wasn't relaxed. Another termination of this face needn't have one. Such a field tilts a slab's levels, and makes its energy depend on its thickness. So its figures are unreliable, and none is given as a value.", "The remaining notes are on the crystal's structure and ground state.", "At its size, the gap in r²SCAN is typically 20 to 40% too narrow, by our tests, and can be under half the real one."], "on_the_method": {"known_error": "None applies, since it gives no value."}}, "run_times": {"this_property": ["The learned potential PET-OMat, first guess at the structure, which DFT may not use (8 atoms): 8 s on 4 vCPUs (Intel Xeon).", "The learned potential PET-OMat, screening and relaxations of candidate slabs, 3 runs (at most 128 atoms): from 49 s (1 face) to 3.4 min (14 faces) on 16 vCPUs, summing to 5.4 min.", "r²SCAN single point, 26 runs: from 18 s (16 atoms, 105 k-points) to 5.4 min (64 atoms, 50 k-points, cell with vacuum) on 16 vCPUs, summing to 40 min.", "r²SCAN single point, 8 runs: from 12 s (8 atoms, 54 k-points) to 42 s (24 atoms, 9 k-points, cell with vacuum) on 4 vCPUs (AMD EPYC), summing to 3.0 min.", "r²SCAN relaxation in a fixed cell, 9 runs (cell with vacuum): from 28 s (24 atoms, 9 k-points, 5 steps) to 4.7 min (64 atoms, 21 k-points, 7 steps) on 16 vCPUs (AMD EPYC), summing to 17 min.", "r²SCAN single point with band energies, 3 runs (cell with vacuum): from 58 s (40 atoms, 9 k-points, bands at 20 k-points) to 2.9 min (64 atoms, 15 k-points, bands at 17 k-points) on 16 vCPUs (AMD EPYC), summing to 6.5 min.", "r²SCAN single point with band energies, 2 runs (8 atoms, bands at 1 k-point): 7 s (75 k-points) and 10 s (4×4×4 k-mesh) on 4 vCPUs (AMD EPYC).", "HSE06 single point with band energies (8 atoms, 75 k-points, bands at 3 k-points): 29 s on 16 vCPUs (Intel Xeon).", "HSE06 single point, 3 runs (cell with vacuum): from 3.4 min (24 atoms, 4 k-points) to 55 min (48 atoms, 6 k-points) on 16 vCPUs (AMD EPYC), summing to 1.9 h.", "HSE06 single point, unfinished (48 atoms, 8 k-points, cell with vacuum): 5.0 h on 16 vCPUs (AMD EPYC).", "Together these used 129 vCPU-hours.", "These runs were for 6 cuts of its faces together."]}}